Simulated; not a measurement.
{"formula": "V6FeGa", "space_group": "Pm-3", "property": "optical response and colour of a metal", "method": {"name": "r²SCAN", "program": "dft", "known_error": "In our tests on 21 metals, its reflectance near 633 nm missed the measured one by 4 percentage points in the median, but by 19 to 28 in copper, TiN and AuAl₂, and in an earlier test by 38 in VN."}, "notes": ["The spectrum is that of independent particles, without local fields or spin–orbit coupling. The free electrons' damping isn't calculated, but taken as 0.1 eV. The transitions between bands are smeared by 0.1 eV, and their lifetimes, which would smooth peaks and dips, are left out.", "A reflectance is a flat surface's at normal incidence, and the colour is that of its mirror reflection in daylight. They and ε are means over polarisations. The film is free-standing and has that mean ε, and the sunlight is AM1.5G. The sphere is far smaller than the wavelength, and a value for a range is a mean over photon energy.", "These are the figures of the magnetic order that is given, and can change much with that order. The plasma energy and colour can be far off if the moments are false.", "The lowest plasmon is taken as the first energy at which ε₁ rises through zero with an ε₂ under 2, or under 5 if that zero is sharp. The strongest peak of energy loss can lie far higher. Over 8 eV ε₁ often grazes zero, so the plasmon can be many eV wide, and another zero could have counted. Its energy hasn't been tested against measurement.", "The remaining notes are on the crystal's structure and ground state.", "r²SCAN puts the magnetic metals Cr, Fe and Co too low in energy beside many of their compounds, so one that has been made can seem unstable, most of all where that element is among its competing phases.", "r²SCAN can give a metal moments that are too large, or that the real one lacks, and can choose the wrong order."], "values": {"unscreened_plasma_energy_of_free_electrons_eV": 3.1, "lowest_plasmon_eV": 20.31, "interband_onset_eV": null, "reflectance_percent": {"450 nm": 58, "550 nm": 64, "633 nm": 66, "650 nm": 67}, "permittivity_at_633_nm": {"ε1": -9.5, "ε2": 30}, "interband_ε2": {"0.5 eV": 107, "0.75 eV": 90, "1 eV": 75, "1.25 eV": 55, "1.5 eV": 45, "2 eV": 29, "3 eV": 20, "5 eV": 11}, "plasmonic_quality_−ε1/ε2_at_633_nm": 0.32, "colour_CIELAB": {"L*": 84, "a*": 0, "b*": 5, "C*": 5}, "sunlight_absorbed_by_an_opaque_piece_percent": 33, "daylight_through_a_10_nm_film_percent": 16, "absorption_of_a_small_sphere_in_water_um2_per_um3": {"400 to 700 nm": 11, "700 to 1350 nm": 2.9}, "mean_interband_ε2_from_800_to_2500_nm": 72}, "structure": {"cell": {"a": 4.699}, "sites": [["V", "6f", 0.2421, 0, 0.5], ["Fe", "1a", 0, 0, 0], ["Ga", "1b", 0.5, 0.5, 0.5]], "relaxed_in": "r²SCAN", "starting_structure": "a calculated one from the Open Quantum Materials Database"}, "ground_state": {"method": "r²SCAN", "program": "dft", "energy_above_hull_meV_per_atom": 20, "magnetic_order": "ferrimagnetic"}, "notes_on_the_results": {"notes": ["The mean ε₁ first rises through zero at 0.31 eV, but with an ε₂ of 167 that is too damped to count as a plasmon. The lowest zero that is sharp, or has little loss, is the plasmon at 20.31 eV.", "The mean ε₂ of the transitions between bands is already over 1 at 0.3 eV, the lowest energy that is looked at, so no onset is given. A clear window, in which it stays under 1 just above the plasmon, is looked for only where the plasmon lies under 5 eV.", "The absorption of a small sphere of it in water has no strong, clear peak between 0.5 and 5 eV, but rises to 43 μm² per μm³ by 5 eV. The sphere's plasmon needs ε₁ near −3.5 and a small ε₂."]}, "run_times": {"this_property": ["r²SCAN single point with independent-particle optics (8 atoms, 864 k-points, 69 empty bands, k·p interpolation between the k-points, spin-polarised): 13 min on 4 vCPUs (AMD EPYC)."]}}